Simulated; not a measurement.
{"material": "amorphous SiO₂/largely crystalline HfO₂ with an oxide layer of 50% Nb and 50% Sc", "family": "dipole layers between amorphous silica and largely crystalline hafnia", "design": {"dopant": "Sc", "codopant": "Nb", "share": 50}, "added_cations_1e14_per_cm2": {"Nb": 3.63, "Sc": 3.63}, "method": "Learned potentials made this structure. NEP89 quenched the two films, and PET-MAD relaxed them, and then, with every mass set to 25 u, melted the middle of the stack at 5000 K, held it at 3200 K for 4.5 ps, cooled it to 1400 K in 9 ps and then to 100 K, and relaxed it. r²SCAN at 500 eV (PAW, Γ point, dipole correction) then relaxed it for up to 12 steps, towards 0.12 eV/Å. Atoms tagged 0 stayed where the potentials put them, and those tagged 2 moved as one body. The undoped stacks' and crystalline oxides' values were calculated beforehand in the DFT code, with the same PAW files. A threshold shift is the vacuum step of a blank, which is the same stack with a layer of HfO₂, less this stack's.", "check_against_measurements": "This method missed its check: for six elements, differences between mean shifts were 0.32 V off, where 0.25 was allowed and predicting no change gives 0.44. That supports a large change's direction, and not its size. The other quantities are unchecked. No measured shift was compared for Nb. Measured with Sc alone, in other stacks: −0.05 V for a whole film of its oxide, with fixed charge taken out (Adachi et al., ECS Transactions 11(4), 157, 2007).", "limits": "There is no silicon channel, gate metal or fixed charge, and the layer was put at the interface by hand. The potentials have no explicit long-range electrostatics. PET-MAD's energies favour large dipoles more than r²SCAN's do, so it probably exaggerates differences between layers. The slab's free faces can set its gap. The melt's height is fixed by an assumed volume for each oxide, which the added thickness mostly repeats.", "note": "This is one small glass. Its step scatters from glass to glass by 0.6 to 1.2 V, depending on the layer, so only the mean of many is a prediction. A state's shares are as the DFT code divides it among the atoms, and another division would give other shares.", "zero_of_the_shifts": "The blank only adds HfO₂ to HfO₂, which should shift nothing, yet its vacuum step lies 0.26 ± 0.05 V from that of the stack with no layer, for an unknown cause. So the zero of these shifts is unsure by about that much, and those from the blank were mostly more negative than the measured ones. This layer's mean shift is negative from the blank and positive from the stack with no layer, so the calculation doesn't show which way it moves a threshold.", "threshold_shift_of_all_cells_V": {"mean": -0.1, "standard_error": 0.065, "cells": 128, "mean_from_the_stack_with_no_layer": 0.164}, "r2SCAN": {"vacuum_step_hafnia_less_silica_eV": -1.948, "slab_gap_eV": 4.19, "highest_filled_state_shares": {"O": 0.95, "Si": 0.0, "Hf": 0.03, "Sc": 0.01, "Nb": 0.0}, "lowest_empty_state_shares": {"O": 0.35, "Si": 0.0, "Hf": 0.12, "Sc": 0.03, "Nb": 0.51}, "threshold_shift_V": 0.857, "largest_force_left_eV_per_angstrom": 0.695, "dopants": {"Nb": {"effective_coordination_number": 4.35, "oxygen_bond_angstrom": 1.897, "share_of_its_oxygens_on_Si": 0.22, "share_of_its_oxygens_on_Hf": 0.61}, "Sc": {"effective_coordination_number": 4.54, "oxygen_bond_angstrom": 2.065, "share_of_its_oxygens_on_Si": 0.35, "share_of_its_oxygens_on_Hf": 0.53}}, "Si_O_Si_bridges": 43, "oxygens_on_one_Si": 10, "O_O_bonds": 0}, "structure_from_the_learned_potentials": {"cell_angstrom": [10.5, 10.5, 29.0], "elements": "O O O Si O O Si Si O O O O O O Si O O Si Si O O O Si O O Si Si Si Si O O O Si Si O O O O O O O O O Si O Si O O O O O O Si Si Si O Si O Si O Si O O Si O Si Si O O O O O O O Hf Hf O O O Hf O O O Hf O Hf Hf O O O O Hf O Hf O O Hf O Hf O Hf O O Hf O Hf O O O O O O Hf O O O O Hf Hf Hf O O O O O Hf O Hf O O O Hf Hf Hf O O Hf O Hf O O O O O Sc Sc O Nb O O O O O O Sc O O Nb Sc O O O Nb O O O O Nb", "tags": "010101000100110001111001111100000010100001110011001100111000000011110011212111122111122221111111211112222122122221112211222111121211211221221121111111111111111111111111", "positions_angstrom": [[1.491, 1.993, 8.719], [1.222, 4.519, 15.516], [9.067, 2.102, 5.213], [5.921, 10.096, 12.826], [9.126, 8.83, 7.371], [6.156, 5.507, 13.278], [10.117, 4.784, 8.095], [3.852, 3.66, 6.382], [1.049, 8.034, 7.438], [4.998, 8.702, 9.957], [8.272, 7.332, 5.371], [5.706, 0.946, 7.94], [6.74, 1.957, 9.914], [0.443, 10.124, 8.835], [5.2, 6.271, 6.997], [8.322, 10.027, 5.176], [3.523, 3.583, 7.942], [0.49, 1.055, 9.573], [4.999, 4.384, 13.086], [2.17, 4.003, 10.21], [7.221, 7.298, 9.963], [2.605, 4.09, 5.47], [10.39, 8.672, 8.374], [0.864, 0.997, 11.196], [3.704, 4.85, 12.193], [9.738, 0.963, 11.575], [6.564, 8.712, 10.314], [2.201, 4.643, 11.668], [1.323, 4.971, 5.844], [8.034, 4.657, 5.567], [4.728, 7.453, 5.991], [4.507, 6.543, 8.444], [7.152, 0.854, 8.691], [3.943, 8.838, 6.287], [2.595, 7.637, 9.92], [4.949, 4.838, 6.292], [9.878, 4.848, 9.66], [9.481, 3.463, 7.391], [6.614, 1.457, 5.494], [8.233, 0.871, 7.472], [0.058, 4.29, 5.105], [7.281, 9.925, 9.48], [5.592, 3.184, 12.11], [3.928, 7.917, 9.078], [1.112, 4.947, 7.473], [1.286, 8.006, 5.825], [5.84, 8.903, 17.748], [4.022, 2.191, 10.098], [4.82, 10.1, 5.86], [6.773, 6.34, 7.258], [9.311, 9.887, 11.673], [10.016, 7.951, 9.804], [9.26, 3.594, 5.774], [5.319, 1.043, 6.35], [2.828, 2.896, 9.229], [3.584, 7.785, 12.372], [5.44, 2.053, 10.932], [9.29, 6.03, 7.456], [9.034, 8.709, 5.746], [0.013, 8.662, 5.097], [8.076, 6.075, 6.374], [2.578, 8.879, 5.437], [1.52, 6.485, 5.348], [8.101, 0.973, 5.85], [6.601, 8.912, 11.945], [2.289, 7.594, 11.503], [10.059, 8.492, 11.451], [9.281, 7.235, 12.074], [3.565, 8.89, 7.866], [4.25, 2.17, 5.954], [5.353, 0.674, 11.788], [9.416, 1.462, 9.994], [6.997, 5.226, 23.197], [3.083, 5.514, 17.676], [4.285, 5.463, 23.296], [4.728, 8.972, 19.569], [1.932, 6.744, 14.324], [5.905, 0.169, 19.882], [9.116, 1.691, 12.856], [4.402, 1.56, 23.336], [8.309, 0.112, 23.338], [10.224, 2.358, 18.536], [7.908, 3.742, 20.227], [9.885, 8.985, 19.672], [8.109, 6.944, 18.722], [7.066, 7.154, 22.51], [1.503, 3.419, 21.727], [5.363, 7.176, 23.729], [0.083, 3.344, 23.316], [4.323, 4.116, 14.591], [0.922, 10.196, 19.896], [10.471, 3.692, 16.97], [2.314, 3.278, 19.868], [1.546, 1.632, 18.952], [8.396, 1.144, 20.964], [5.211, 7.042, 19.38], [9.659, 8.934, 23.132], [0.137, 7.144, 20.063], [6.512, 6.978, 17.531], [7.093, 2.701, 15.056], [8.397, 2.014, 19.144], [8.125, 7.912, 23.903], [8.412, 6.036, 21.365], [9.275, 4.963, 22.89], [5.792, 1.81, 21.903], [5.001, 1.77, 18.818], [2.816, 1.97, 22.254], [4.995, 5.25, 21.482], [3.36, 0.622, 19.001], [2.431, 4.876, 22.733], [3.08, 10.352, 23.496], [8.584, 8.867, 21.421], [6.487, 3.732, 21.748], [6.817, 2.034, 17.997], [3.436, 9.333, 21.162], [5.563, 7.619, 15.42], [10.358, 6.623, 23.376], [4.274, 8.79, 22.966], [6.033, 9.668, 15.767], [3.185, 4.07, 16.306], [4.732, 3.511, 23.811], [5.593, 10.371, 23.456], [8.12, 3.15, 22.795], [0.203, 5.343, 18.16], [10.434, 8.427, 17.73], [9.132, 5.448, 19.509], [5.744, 5.137, 17.986], [9.486, 1.655, 22.673], [7.919, 8.266, 16.063], [0.307, 0.206, 23.283], [2.588, 6.258, 20.242], [6.683, 3.75, 16.768], [6.929, 10.47, 21.83], [4.24, 5.225, 19.452], [1.322, 0.378, 17.263], [2.978, 7.204, 23.192], [1.788, 0.074, 21.763], [4.498, 0.261, 16.577], [1.395, 6.681, 21.984], [5.9, 8.624, 21.563], [0.489, 1.724, 21.156], [0.069, 4.865, 21.238], [0.937, 8.65, 22.099], [8.869, 10.368, 18.51], [8.772, 6.294, 10.399], [7.392, 6.548, 14.412], [3.001, 8.505, 18.372], [2.843, 9.896, 17.043], [4.841, 9.621, 13.956], [2.621, 8.924, 15.55], [1.866, 2.876, 17.259], [1.103, 8.65, 11.851], [7.195, 5.581, 16.037], [8.501, 3.981, 17.778], [1.579, 6.822, 18.559], [5.115, 3.365, 19.952], [9.44, 5.873, 14.347], [9.2, 9.537, 16.672], [3.762, 7.859, 14.296], [7.048, 0.052, 13.917], [9.674, 2.523, 15.557], [1.507, 6.144, 11.699], [8.428, 1.438, 14.704], [7.666, 0.355, 16.273], [4.635, 2.993, 17.162], [9.834, 10.318, 15.17], [1.192, 4.008, 12.778], [0.69, 5.497, 13.959]]}, "structure_after_r2SCAN": {"cell_angstrom": [10.5, 10.5, 29.0], "elements": "O O O Si O O Si Si O O O O O O Si O O Si Si O O O Si O O Si Si Si Si O O O Si Si O O O O O O O O O Si O Si O O O O O O Si Si Si O Si O Si O Si O O Si O Si Si O O O O O O O Hf Hf O O O Hf O O O Hf O Hf Hf O O O O Hf O Hf O O Hf O Hf O Hf O O Hf O Hf O O O O O O Hf O O O O Hf Hf Hf O O O O O Hf O Hf O O O Hf Hf Hf O O Hf O Hf O O O O O Sc Sc O Nb O O O O O O Sc O O Nb Sc O O O Nb O O O O Nb", "tags": "010101000100110001111001111100000010100001110011001100111000000011110011212111122111122221111111211112222122122221112211222111121211211221221121111111111111111111111111", "positions_angstrom": [[1.491, 1.993, 8.719], [2.067, 4.391, 15.427], [9.067, 2.102, 5.213], [6.276, 10.134, 12.759], [9.126, 8.83, 7.371], [7.004, 5.431, 12.634], [10.117, 4.784, 8.095], [3.852, 3.66, 6.382], [1.049, 8.034, 7.438], [5.067, 8.684, 9.891], [8.272, 7.332, 5.371], [5.706, 0.946, 7.94], [6.846, 2.019, 9.819], [0.477, 10.129, 8.704], [5.2, 6.271, 6.997], [8.322, 10.027, 5.176], [3.523, 3.583, 7.942], [0.576, 0.976, 9.534], [5.608, 4.555, 12.738], [2.406, 4.039, 10.201], [7.292, 7.268, 9.874], [2.605, 4.09, 5.47], [10.39, 8.672, 8.374], [1.086, 0.721, 11.091], [4.379, 5.204, 11.804], [9.997, 0.803, 11.552], [6.629, 8.677, 10.242], [2.831, 4.703, 11.589], [1.323, 4.971, 5.844], [8.034, 4.657, 5.567], [4.728, 7.453, 5.991], [4.507, 6.543, 8.444], [7.152, 0.854, 8.691], [3.943, 8.838, 6.287], [2.609, 7.673, 9.934], [4.949, 4.838, 6.292], [9.802, 4.891, 9.668], [9.481, 3.463, 7.391], [6.614, 1.457, 5.494], [8.233, 0.871, 7.472], [0.058, 4.29, 5.105], [7.32, 9.939, 9.471], [5.85, 3.16, 11.932], [3.94, 7.922, 9.069], [1.112, 4.947, 7.473], [1.286, 8.006, 5.825], [6.606, 8.516, 17.43], [4.1, 2.118, 10.073], [4.82, 10.1, 5.86], [6.773, 6.34, 7.258], [9.381, 9.806, 11.668], [10.022, 7.931, 9.796], [9.26, 3.594, 5.774], [5.319, 1.043, 6.35], [2.885, 2.848, 9.217], [3.675, 8.157, 12.269], [5.559, 2.014, 10.837], [9.29, 6.03, 7.456], [9.034, 8.709, 5.746], [0.013, 8.662, 5.097], [8.076, 6.075, 6.374], [2.578, 8.879, 5.437], [1.52, 6.485, 5.348], [8.101, 0.973, 5.85], [6.705, 8.854, 11.862], [2.375, 7.672, 11.526], [10.006, 8.346, 11.404], [9.124, 7.183, 12.108], [3.565, 8.89, 7.866], [4.25, 2.17, 5.954], [5.607, 0.672, 11.734], [9.574, 1.434, 10.067], [7.982, 4.96, 22.992], [4.113, 5.329, 17.476], [5.27, 5.197, 23.092], [5.707, 8.681, 19.41], [2.62, 6.774, 14.326], [6.877, -0.085, 19.591], [9.638, 1.655, 12.845], [5.387, 1.294, 23.131], [9.294, -0.155, 23.134], [11.085, 2.198, 18.384], [8.875, 3.452, 20.014], [10.804, 8.703, 19.414], [9.149, 6.84, 18.601], [8.052, 6.887, 22.306], [2.488, 3.153, 21.523], [6.348, 6.91, 23.525], [1.068, 3.077, 23.111], [5.016, 4.42, 14.264], [1.79, 9.935, 19.724], [11.363, 3.51, 16.8], [3.26, 3.124, 19.666], [2.432, 1.495, 18.782], [9.387, 0.849, 20.774], [6.203, 6.792, 19.264], [10.644, 8.667, 22.927], [1.136, 6.912, 19.865], [7.559, 6.746, 17.43], [7.724, 2.56, 14.866], [9.313, 1.677, 18.973], [9.111, 7.645, 23.698], [9.397, 5.77, 21.161], [10.26, 4.696, 22.686], [6.777, 1.543, 21.698], [5.932, 1.492, 18.44], [3.801, 1.703, 22.05], [5.98, 4.984, 21.277], [4.215, 0.486, 18.929], [3.416, 4.609, 22.529], [4.065, 10.086, 23.291], [9.569, 8.6, 21.217], [7.472, 3.465, 21.544], [7.805, 1.909, 17.768], [4.424, 9.077, 20.978], [6.44, 7.609, 14.713], [11.343, 6.356, 23.172], [5.26, 8.524, 22.761], [6.729, 9.474, 15.543], [4.073, 3.938, 16.083], [5.717, 3.244, 23.606], [6.578, 10.104, 23.252], [9.105, 2.884, 22.59], [1.242, 5.086, 18.043], [11.339, 8.227, 17.455], [10.137, 5.211, 19.32], [6.852, 4.906, 17.977], [10.472, 1.389, 22.468], [8.766, 7.984, 15.878], [1.292, -0.061, 23.079], [3.589, 5.99, 20.068], [7.665, 3.66, 16.597], [7.914, 10.204, 21.626], [5.231, 4.917, 19.277], [2.21, 0.194, 17.12], [3.963, 6.937, 22.987], [2.774, -0.193, 21.558], [5.412, 0.169, 16.664], [2.38, 6.414, 21.78], [6.885, 8.358, 21.358], [1.468, 1.483, 20.939], [1.038, 4.599, 21.026], [1.922, 8.383, 21.894], [9.745, 10.124, 18.268], [8.411, 5.94, 10.68], [8.151, 6.516, 14.059], [3.894, 8.314, 18.381], [3.743, 9.724, 17.084], [5.267, 9.755, 13.977], [3.675, 8.638, 15.666], [2.788, 2.697, 17.081], [1.016, 8.427, 11.951], [7.847, 5.487, 15.732], [9.466, 4.065, 17.555], [2.605, 6.563, 18.406], [6.044, 3.031, 19.696], [10.225, 5.758, 14.166], [10.04, 9.276, 16.442], [4.431, 7.824, 14.02], [7.554, 0.002, 13.723], [10.261, 2.323, 15.585], [1.916, 6.085, 11.826], [9.028, 1.283, 14.636], [8.383, 0.064, 16.076], [5.595, 2.922, 16.87], [10.584, 10.116, 14.956], [2.229, 3.905, 12.874], [1.497, 5.438, 13.918]]}, "run_times": ["melt and quench of 2 cells with the learned potential PET-MAD, 64 runs (168 atoms): 2,104 to 5,550 s each on 4 vCPUs (AMD EPYC, Intel Xeon).", "r²SCAN relaxation, 128 runs (168 atoms): 101 to 1,248 s each on 16 vCPUs (AMD EPYC, Intel Xeon).", "HSE06 single point, 4 runs (168 atoms): 422 to 907 s each on 16 vCPUs (AMD EPYC, Intel Xeon)."]}